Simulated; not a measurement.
{"formula": "YCr3(BO3)4", "space_group": "R32", "property": "electric field gradients and quadrupole couplings", "method": {"name": "r²SCAN+U (U = 1 eV on Cr)", "program": "dft", "known_error": "In our tests on 74 crystals, none a known magnet or with a U, 83 quadrupole couplings lay typically 10% from the measured ones, but small ones can be far off, and in four salts with nearly degenerate d orbitals Fe's Mössbauer splittings were mostly 1.6 to 3 times too large."}, "notes": ["The gradients are for atoms at rest. Vzz is the tensor's principal value of largest size. A coupling is the size of eQVzz/h, for the isotope's tabulated quadrupole moment Q (Stone, IAEA, INDC(NDS)-0833, 2021). A site's number counts its element's sites in the structure's order.", "The gradients are those of the magnetic state, whose order, uneven filling of the orbitals or slight distortion can give a site a gradient or an asymmetry that the structure's symmetry forbids. Where it makes a site's atoms differ, the largest is given. An NQR line leaves out the hyperfine field of that order, which would split it.", "The remaining notes are on the crystal's structure and ground state.", "In our tests on oxides, the gap in r²SCAN with a U missed measured ones by 0.5 eV on average, and was about as often too wide as too narrow.", "r²SCAN+U can choose the wrong magnetic order, or give one to a crystal that really has none."], "caution": "Some of these results are doubtful; see the notes after them.", "values": {"sites": {"Y": {"Vzz_1e21_V_per_m2": -4.2, "asymmetry": 0.0}, "Cr": {"Vzz_1e21_V_per_m2": -0.92, "asymmetry": 0.41, "isotope": "53Cr", "quadrupole_coupling_size_MHz": 3.32, "highest_NQR_line_MHz": 1.71}, "B1": {"Vzz_1e21_V_per_m2": 2.83, "asymmetry": 0.0, "Vzz_axis": "along c", "isotope": "11B", "quadrupole_coupling_size_MHz": 2.78, "highest_NQR_line_MHz": 1.39}, "B2": {"Vzz_1e21_V_per_m2": 2.77, "asymmetry": 0.12, "Vzz_axis": "at 88° to its shortest bond (to O)", "isotope": "11B", "quadrupole_coupling_size_MHz": 2.72, "highest_NQR_line_MHz": 1.36}, "O1": {"Vzz_1e21_V_per_m2": -6.61, "asymmetry": 0.65, "isotope": "17O", "quadrupole_coupling_size_MHz": 4.09, "highest_NQR_line_MHz": 1.15}, "O2": {"Vzz_1e21_V_per_m2": -8.51, "asymmetry": 0.48, "isotope": "17O", "quadrupole_coupling_size_MHz": 5.27, "highest_NQR_line_MHz": 1.52}, "O3": {"Vzz_1e21_V_per_m2": -6.4, "asymmetry": 0.85, "isotope": "17O", "quadrupole_coupling_size_MHz": 3.96, "highest_NQR_line_MHz": 1.07}}}, "structure": {"cell": {"a": 9.474, "c": 7.484}, "sites": [["Y", "3a", 0, 0, 0], ["Cr", "9d", 0.5547, 0, 0], ["B", "3b", 0, 0, 0.5], ["B", "9e", 0.4441, 0, 0.5], ["O", "9e", 0.5897, 0, 0.5], ["O", "9e", 0.8549, 0, 0.5], ["O", "18f", 0.0283, 0.2134, 0.1814]], "relaxed_in": "r²SCAN+U (U = 1 eV on Cr)", "starting_structure": "a guess, made by putting other elements into a known structure and scaling its cell"}, "ground_state": {"method": "r²SCAN+U", "program": "dft", "energy_above_hull_meV_per_atom": 14, "magnetic_order": "ferromagnetic"}, "notes_on_the_results": {"notes": ["By Löwdin's projections, B1's p orbital along the axis of Vzz holds 0.50 electrons, and the two across it 0.64 each on average; B2's p orbital along the axis of Vzz holds 0.51 electrons, and the two across it 0.64 each on average. These counts move charge from anions to cations, so they compare only between sites with like neighbours, and to about 0.03 electron. In our tests an imbalance of under 0.2 electron followed the gradient poorly.", "Where the asymmetry is near 1, Vzz's sign and axis say little."]}, "run_times": {"this_property": ["r²SCAN+U single point with electric field gradients (20 atoms, 256 k-points, spin-polarised): 25 s on 16 vCPUs (AMD EPYC).", "r²SCAN+U single point (20 atoms, 256 k-points, spin-polarised): 39 s on 16 vCPUs (AMD EPYC).", "Together these used 17 vCPU-minutes."]}}